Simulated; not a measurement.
{"formula": "Ba(SCN)Cl", "space_group": "P2_1/m", "property": "lattice thermal conductivity", "of": {"temperature_K": 300}, "method": {"name": "the phonons' Boltzmann equation with three-phonon, four-phonon and isotope scattering, and wave-like tunnelling between branches, on forces from r²SCAN", "program": "The DFT code, and phono3py 4.13, with our own scripts for the force constants, the four-phonon rates and the isotopes' scattering", "known_error": "In our test of r²SCAN near 300 K on 44 crystals that are bonded in three dimensions, it lay typically 13% above single crystals' measured values and 50% above polycrystals', and one in ten was off by a factor of 2. Our first tests had four-phonon rates from the quartic constants alone. With this record's method, on r²SCAN's or r²SCAN+rVV10's forces from the DFT code, 68 crystals' conductivities near 300 K lay a median of 12% above their measured values, and missed them by a factor of 1.3 on average. Most of those have no molecular ion."}, "notes": ["The conductivity is a mean over directions, for the perfect lattice as it is at 0 K, whether or not that survives to this temperature.", "The force constants were fitted to the forces in 142 randomly displaced supercells, with Born charges found by perturbation theory with r²SCAN.", "The strongest bonds set the cubic forces' share, which says little of a loosely held atom.", "The carriers' medians are weighted by the heat that each mode carries, and that of the free path needn't be the product of the other two. These medians follow whichever modes still carry the heat, so more scattering can raise them.", "Branches are counted from the lowest at each wavevector.", "The phonons' mesh has 1,001 wavevectors, and a listed mode's share of the heat is that of all its equivalent wavevectors together. The modes nearest Γ also stand for the longer waves that the mesh misses, so their shares, and those of the lowest frequencies, depend on the mesh.", "Tunnelling between branches is in the conductivity, and is left out of the shares of the heat and of the medians.", "Wavevectors q are in the reciprocal axes of the conventional cell.", "The remaining notes are on the crystal's structure and ground state.", "The gap in r²SCAN is typically 20 to 30% too narrow, by our tests."], "caution": "Some of these results are doubtful; see the notes after them.", "values": {"conductivity_W_per_m_K": 1.4, "conductivity_by_axis_W_per_m_K": {"a": 1.7, "b": 1.7, "c": 0.97}, "principal_conductivities_W_per_m_K": [0.92, 1.7, 1.7], "isotopically_pure_conductivity_W_per_m_K": 1.4, "conductivity_in_100_nm_grains_W_per_m_K": 1.1, "conductivity_by_axis_within_one_100_nm_grain_W_per_m_K": {"a": 1.4, "b": 1.3, "c": 0.75}, "frequency_below_which_heat_is_carried_in_100_nm_grains_cm-1": {"50%": 46, "90%": 118}, "percent_of_heat_by_the_lowest_three_branches_in_100_nm_grains": 67, "lattice_thermal_diffusivity_mm2_per_s": 0.99, "isochoric_heat_capacity_MJ_per_m3_K": 1.44, "heat_carriers": {"median_free_path_nm": 16, "median_speed_km_per_s": 1.9, "median_lifetime_ps": 7.2, "percent_of_heat_capacity_that_carries_half_the_heat": 1.2}, "frequency_below_which_heat_is_carried_cm-1": {"50%": 37, "90%": 106}, "percent_of_heat_by_frequency_cm-1": {"0 to 20": 18, "20 to 40": 35, "40 to 60": 22, "60 to 80": 10, "80 to 100": 5, "100 to 120": 4, "120 to 140": 3, "over 140": 5}, "percent_of_heat_by_branch": {"1": 24, "2": 23, "3": 26, "4": 6, "5": 6, "6": 3, "7 to 30": 11}, "modes_that_carry_the_most_heat": [{"branch": 3, "at": "q = (0, 1/13, 0)", "equivalent_wavevectors": 2, "frequency_cm-1": 21, "speed_km_per_s": 3.7, "lifetime_ps": 50, "percent_of_heat": 3.6}, {"branch": 1, "at": "q = (0, 1/13, 0)", "equivalent_wavevectors": 2, "frequency_cm-1": 11, "speed_km_per_s": 2.0, "lifetime_ps": 100, "percent_of_heat": 2.1}, {"branch": 3, "at": "q = (1/11, 1/13, 0)", "equivalent_wavevectors": 4, "frequency_cm-1": 30, "speed_km_per_s": 4.0, "lifetime_ps": 15, "percent_of_heat": 2.0}, {"branch": 3, "at": "q = (1/11, 0, 0)", "equivalent_wavevectors": 2, "frequency_cm-1": 24, "speed_km_per_s": 4.7, "lifetime_ps": 18, "percent_of_heat": 1.8}, {"branch": 1, "at": "q = (0, 0, 1/7)", "equivalent_wavevectors": 2, "frequency_cm-1": 11, "speed_km_per_s": 2.3, "lifetime_ps": 66, "percent_of_heat": 1.8}, {"branch": 2, "at": "q = (1/11, 0, 0)", "equivalent_wavevectors": 2, "frequency_cm-1": 12, "speed_km_per_s": 2.2, "lifetime_ps": 66, "percent_of_heat": 1.5}, {"branch": 2, "at": "q = (0, 1/13, 1/7)", "equivalent_wavevectors": 4, "frequency_cm-1": 16, "speed_km_per_s": 2.1, "lifetime_ps": 38, "percent_of_heat": 1.5}, {"branch": 3, "at": "q = (1/11, 1/13, −1/7)", "equivalent_wavevectors": 4, "frequency_cm-1": 35, "speed_km_per_s": 3.9, "lifetime_ps": 12, "percent_of_heat": 1.4}], "heat_capacity_weighted_anharmonic_linewidth_percent_of_frequency": 2.4, "cubic_forces_at_classical_thermal_displacements_percent_of_harmonic": 18, "four_phonon_percent_of_heat_carrying_phonons_scattering": 9, "tunnelling_percent_of_conductivity": 8}, "structure": {"cell": {"a": 5.885, "b": 4.647, "c": 8.723, "beta": 99.24}, "sites": [["Ba", "2e", 0.2101, 0.25, 0.3007], ["C", "2e", 0.3965, 0.25, 0.8461], ["N", "2e", 0.5806, 0.25, 0.8102], ["S", "2e", 0.1413, 0.25, 0.8959], ["Cl", "2e", 0.7472, 0.25, 0.4494]], "relaxed_in": "r²SCAN", "starting_structure": "a measured one from the Crystallography Open Database"}, "ground_state": {"method": "r²SCAN", "program": "dft", "energy_above_hull_meV_per_atom": 80, "magnetic_order": "none"}, "notes_on_the_results": {"notes": ["The isotopes' scattering is by Tamura's formula, with each atom's density of modes from our own sum over 33,333 wavevectors, in place of phono3py's widths.", "The four-phonon rates are our own sum of the golden rule. Beside the quartic constants, their amplitude has the cubic ones in second order, which cancel much of the quartic term where stiff bonds swing.", "Resonances, which the three-phonon rates already count, are subtracted from the four-phonon ones, and a rate that then falls below zero is set to zero.", "The direction of the lowest principal value lies 4° from the normal to a and b.", "The conductivity would be 10% higher without four-phonon scattering, and 1% lower in the relaxation-time approximation.", "Our own correction for the longest sound waves, which phono3py's mesh samples poorly, gives 11% of the conductivity.", "The grains' walls are taken to scatter every phonon. The conductivity in grains includes 0.12 W/(m K) of tunnelling, which was calculated again with the walls' scattering added to the modes' widths. The values by axis within one grain include tunnelling.", "Tunnelling isn't calculated again for the mean values without four-phonon scattering and with one isotope of each element, but is held at 0.12 W/(m K).", "By the fitted force constants, the lowest optical mode at Γ is 61 cm⁻¹, moving the atoms mostly along a, with 81% of its kinetic energy on Ba; and the lowest mode of the waves that double the cell, at q = (0, 0, 1/2), is 34 cm⁻¹, moving the atoms mostly along a, with 70% of its kinetic energy on Ba and 19% on Cl. Under 40 cm⁻¹ the fit can be off by tens of cm⁻¹, and can hide a weak instability. A mode can be low because its atoms are heavy, so these shares needn't show which atom is held most loosely.", "A separate calculation of its harmonic spectrum, by frozen waves, found no imaginary mode at its own wavevectors."]}, "run_times": {"this_property": ["Drawing of randomly displaced supercells: 1 s on 4 vCPUs (AMD EPYC).", "r²SCAN single point, 98 runs: from 7 s (30 atoms, 6 k-points) to 27 s (50 atoms, 4 k-points) on 4 vCPUs (AMD EPYC), summing to 25 min.", "r²SCAN single point, 48 runs: from 6 s to 12 s (both of those: 50 atoms, 2×2×2 k-mesh) on 16 vCPUs (AMD EPYC), summing to 7.5 min.", "r²SCAN DFPT permittivity and Born charges with their ground state (10 atoms, 36 k-points, further k-points of its own for the field's response): 11 s on 16 vCPUs (AMD EPYC).", "phono3py and our own script, phonon Boltzmann transport with three-phonon scattering and randomly sampled four-phonon processes, after a fit of force constants to given forces (10 atoms, 1,001 three-phonon q-points): 17 min on 16 vCPUs (AMD EPYC).", "Together these used 8.1 vCPU-hours."]}}